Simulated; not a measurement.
{"formula": "Bi3CoO6", "space_group": "Cmc2_1", "property": "magnetic ground state among collinear orders", "method": {"name": "r²SCAN+U (U = 2.3 eV on Co)", "program": "dft", "known_error": "On oxides and halides with a U in our tests, it told rightly whether a magnet has a net moment or is an antiferromagnet in 158 of 184, missed measured ordered moments by 0.3 μB on average, and gave an order to 10 of 11 that really have none. Its competing phases and elements may have used one too. Put on one zero, their energies agreed within 0.13 meV per atom in nine of ten, but about one magnetic run in fifty ended in another state."}, "notes": ["The moments are spins alone, and a site's is that within a sphere whose radius is about 0.4 of its atom's shortest bond.", "A label such as O1 counts that element's sites, in the structure's order.", "The values with spin–orbit coupling rest on a further run, with no atom moved and the spins started along c. All the others leave it out.", "In our tests on oxides, the gap in r²SCAN with a U missed measured ones by 0.5 eV on average, and was about as often too wide as too narrow."], "caution": "Some of these results are doubtful; see the notes after them.", "structure": {"cell": {"a": 9.57, "b": 11.808, "c": 5.444}, "sites": [["Bi", "4a", 0, 0.1018, 0], ["Bi", "8b", 0.1961, 0.3799, -0.0078], ["Co", "4a", 0, 0.3104, 0.5412], ["O", "4a", 0, 0.2722, 0.2207], ["O", "4a", 0, 0.4377, 0.7292], ["O", "8b", 0.1499, 0.0352, 0.2621], ["O", "8b", 0.1648, 0.248, 0.7051]], "relaxed_in": "r²SCAN+U (U = 2.3 eV on Co)", "starting_structure": "a calculated one from the Alexandria database"}, "values": {"magnetic_order": "antiferromagnetic", "kind_of_order_is_decided_in_this_method": true, "net_moment_μB_per_formula_unit": 0.0, "site_moments_μB": {"Co": [2.75, -2.75], "O1": [0.21, -0.21], "O2": [0.25, -0.25], "O4": [0.12, -0.12]}, "with_spin_orbit": {"sizes_of_spin_moments_μB": {"Co": 2.74, "O": {"from": 0.0, "to": 0.25}}}, "without_it_on_the_same_k_points": {"sizes_of_spin_moments_μB": {"Co": 2.75, "O": {"from": 0.0, "to": 0.25}}}, "list_of_orders": [{"order": "the ground state's order (spins opposed in none of the Co–Co pairs at 5.24 Å and all at 5.69 Å)", "energy_meV_per_magnetic_atom": -5.9}, {"order": "spins opposed in all of the Co–Co pairs at 5.24 Å and all at 5.69 Å", "energy_meV_per_magnetic_atom": -3.9}, {"order": "spins opposed in none of the Co–Co pairs at 5.24 Å and half at 5.69 Å", "energy_meV_per_magnetic_atom": -2.9}, {"order": "spins opposed in all of the Co–Co pairs at 5.24 Å and half at 5.69 Å", "energy_meV_per_magnetic_atom": -0.7}, {"order": "parallel spins", "energy_meV_per_magnetic_atom": 0}]}, "ground_state": {"method": "r²SCAN+U", "program": "dft", "energy_above_hull_meV_per_atom": 89}, "notes_on_the_results": {"notes": ["By their coarse meshes of k-points, the list's energies can be several meV off.", "Spins are parallel out to 5.44 Å, and opposed in all of the Co–Co pairs at 5.69 Å and in all at 7.60 Å. The spins form alternating (100) layers, 4.8 Å apart.", "This is the lowest state found from eight collinear starts. The list's distances and energies, per Co, are from rougher runs with fewer k-points, on the structure relaxed from parallel spins. With the full k-points, and relaxed only where that promised a gain, this state lies 5.9 meV per Co below parallel spins. Relaxing this order promised next to no gain, so its structure is the one to which the parallel start relaxed. The list leaves out further states, from −0.7 up.", "The electrons with a U may settle in several states, and this is the lowest that a search found in this cell."]}}